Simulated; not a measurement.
{"formula": "FrNiTiOF5", "space_group": "Imma", "property": "magnetic ground state among collinear orders", "method": {"name": "r²SCAN+U (U = 2.4 eV on Ni and 1.4 eV on Ti)", "program": "dft", "known_error": "On oxides and halides with a U in our tests, it told rightly whether a magnet has a net moment or is an antiferromagnet in 158 of 184, missed measured ordered moments by 0.3 μB on average, and gave an order to 10 of 11 that really have none."}, "notes": ["The moments are spins alone, and a site's is that within a sphere whose radius is about 0.4 of its atom's shortest bond.", "The values with spin–orbit coupling rest on a further run, with no atom moved and the spins started along c. All the others leave it out.", "Nearly all the compounds of Fr from which the hull is built are copies of like elements' compounds, so a missing competing phase is likelier than usual.", "In our tests on five chlorides and bromides, the gap in r²SCAN with a U was up to 1.5 eV too narrow. We have tested no fluoride, whose gap may be several eV too narrow."], "caution": "Some of these results are doubtful; see the notes after them.", "values": {"magnetic_order": "antiferromagnetic", "kind_of_order_is_decided_in_this_method": true, "net_moment_μB_per_formula_unit": 0.0, "site_moments_μB": {"Ni": [1.75, -1.75]}, "with_spin_orbit": {"sizes_of_spin_moments_μB": {"Ni": 1.75}}, "without_it_on_the_same_k_points": {"sizes_of_spin_moments_μB": {"Ni": 1.75}}, "list_of_orders": [{"order": "the ground state's order (spins opposed in all of the Ni–Ni pairs at 3.69 Å, none at 6.35 Å and none at 7.21 Å)", "energy_meV_per_magnetic_atom": -8.2}, {"order": "spins opposed in all of the Ni–Ni pairs at 3.69 Å, half at 6.35 Å and all at 7.21 Å", "energy_meV_per_magnetic_atom": -8.0}, {"order": "spins opposed in all of the Ni–Ni pairs at 3.69 Å, all at 6.35 Å and none at 7.21 Å", "energy_meV_per_magnetic_atom": -7.7}, {"order": "spins opposed in half of the Ni–Ni pairs at 3.69 Å, half at 6.35 Å and all at 7.21 Å", "energy_meV_per_magnetic_atom": -4.1}, {"order": "parallel spins", "energy_meV_per_magnetic_atom": 0}]}, "structure": {"cell": {"a": 7.205, "b": 7.374, "c": 10.466}, "sites": [["Fr", "4e", 0, 0.25, 0.6201], ["Ni", "4a", 0, 0, 0], ["Ti", "4c", 0.25, 0.25, 0.25], ["O", "4e", 0, 0.25, 0.2945], ["F", "4e", 0, 0.25, 0.9294], ["F", "16j", 0.2042, 0.0634, 0.1237]], "relaxed_in": "r²SCAN+U (U = 2.4 eV on Ni and 1.4 eV on Ti)", "starting_structure": "a guess, made by putting other elements into another crystal's structure, with its cell estimated from like compounds, by learned potentials and a fit to DFT's volumes"}, "ground_state": {"method": "r²SCAN+U", "program": "dft", "energy_above_hull_meV_per_atom": 14}, "notes_on_the_results": {"notes": ["By their coarse meshes of k-points, the list's energies can be several meV off.", "Spins are opposed in all of the Ni–Ni pairs at 3.69 Å. The spins form alternating (010) layers, 3.7 Å apart.", "This is the lowest state found from ten collinear starts. The list's distances and energies, per Ni, are from rougher runs with fewer k-points, on the structure relaxed from parallel spins. With the full k-points, and relaxed only where that promised a gain, this state lies 8.2 meV per Ni below parallel spins. Relaxing this order promised next to no gain, so its structure is the one to which the parallel start relaxed. The list leaves out further states, from −4.1 up."]}}